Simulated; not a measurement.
{"formula": "La2Ti3O9", "space_group": "C2/m", "property": "surface energy and band edges", "of": {"face": "(3 1 -1)", "terminations": ["Ti3O6, with La2O3 at 1.93 Å beneath it as cut", "La2O3, with Ti3O6 at 1.93 Å beneath it as cut"]}, "method": {"name": "r²SCAN on a slab, with HSE06 for the band edges that are marked so", "program": "dft", "known_error": "In our tests on ten faces, ionisation energies were on average 0.4 eV off in HSE06 and 0.8 in r²SCAN, and up to 1.1 and 1.7 too low (MgO), and seven faces' affinities 0.3 and 0.4 eV off on average, and up to 0.9 and 1.2; the surface energy is untested."}, "notes": ["The band edges are the crystal's own, and leave out the face's states in the gap, which either side may hold.", "The cut breaks 17.7 La–O (2.55 to 2.80 Å) and 6.6 Ti–O (1.91 to 1.99 Å) bonds per nm², for the two new faces together.", "The slab's two sides differ, so its energy and stress are their means, and any pair of numbers is in the order of the terminations.", "The slab is bare and stoichiometric. A learned potential (PET-OMat) chose its cut and starting positions, from which r²SCAN relaxed it, with its middle held. A reconstruction may have been missed.", "The remaining notes are on the crystal's structure and ground state.", "The gap in r²SCAN is typically 20 to 30% too narrow, by our tests."], "caution": "Some of these results are doubtful; see the notes after them.", "values": {"mean_surface_energy_J_per_m2": 1.08, "ionisation_energy_eV": [6.62, 4.79], "electron_affinity_eV": [4.14, 2.31], "ionisation_energy_hse06_eV": [7.25, 5.44], "electron_affinity_hse06_eV": [3.7, 1.88], "filled_surface_states_above_valence_top_eV": 0.63, "mean_tensile_surface_stress_averaged_over_directions_N_per_m": 1.3, "outer_atoms_move_out_from_slab_middle_A": [{"O": {"least": -0.25, "greatest": 0.27}, "Ti": -0.12}, {"O": -0.01, "La": -0.22}]}, "structure": {"cell": {"a": 16.408, "b": 5.463, "c": 9.528, "beta": 125}, "sites": [["La", "2a", 0, 0, 0], ["La", "2d", 0, 0.5, 0.5], ["La", "4i", 0.1683, 0, 0.5017], ["Ti", "4i", 0.0907, 0, 0.76], ["Ti", "4i", 0.2477, 0, 0.2323], ["Ti", "4i", 0.4182, 0, 0.7553], ["O", "2b", 0, 0.5, 0], ["O", "2c", 0, 0, 0.5], ["O", "4i", 0.1543, 0, 0.9972], ["O", "4i", 0.3293, 0, 0.5001], ["O", "8j", 0.0083, 0.242, 0.2669], ["O", "8j", 0.1591, 0.2511, 0.7263], ["O", "8j", 0.1665, 0.2397, 0.2588]], "relaxed_in": "r²SCAN", "starting_structure": "a calculated one from the Materials Project", "slab": {"atoms": 140, "thickness_A": 19.3, "surface_cell": {"a": 8.71, "b": 10.98, "gamma": 108.9}}}, "ground_state": {"method": "r²SCAN", "program": "dft", "energy_above_hull_meV_per_atom": 31, "magnetic_order": "none"}, "notes_on_the_results": {"notes": ["The surface stress isn't converged with thickness: a thinner slab gives 1.7 N/m."]}, "run_times": {"this_property": ["The learned potential PET-OMat, first guess at the structure, which DFT may not use (28 atoms): 9 s on 4 vCPUs (AMD EPYC).", "The learned potential PET-OMat, screening and relaxations of candidate slabs, 6 runs (at most 128 atoms): from 2.0 min (1 face) to 15 min (16 faces) on 16 vCPUs, summing to 31 min.", "r²SCAN single point, 28 runs: from 28 s (84 atoms, 4 k-points, cell with vacuum) to 13 min (140 atoms, 49 k-points, cell with vacuum) on 16 vCPUs (AMD EPYC), summing to 89 min.", "r²SCAN single point, 3 runs (28 atoms): from 30 s (48 k-points) to 40 s (54 k-points) on 4 vCPUs (AMD EPYC), summing to 1.7 min.", "r²SCAN single point, 3 runs (28 atoms): from 28 s to 40 s (both of those: 42 k-points) on 4 vCPUs, summing to 1.7 min.", "r²SCAN relaxation in a fixed cell, 6 runs (4 k-points, cell with vacuum): from 34 s (84 atoms, 9 steps) to 5.5 min (168 atoms, 12 steps) on 16 vCPUs (AMD EPYC), summing to 13 min.", "r²SCAN single point with band energies, 3 runs (cell with vacuum): from 4.1 min (168 atoms, 4 k-points, bands at 14 k-points) to 5.6 min (140 atoms, 9 k-points, bands at 20 k-points) on 16 vCPUs (AMD EPYC), summing to 14 min.", "r²SCAN single point with band energies, 2 runs (28 atoms, bands at 1 k-point): 11 s (36 k-points) and 11 s (30 k-points) on 4 vCPUs (AMD EPYC).", "HSE06 single point with band energies (28 atoms, 36 k-points, bands at 3 k-points): 46 s on 16 vCPUs (AMD EPYC).", "HSE06 single point, 3 runs (4 k-points, cell with vacuum): from 2.6 min (84 atoms) to 5.3 min (112 atoms) on 16 vCPUs (AMD EPYC), summing to 11 min.", "Together these used 42 vCPU-hours.", "These runs were for 8 cuts of its faces together."]}}